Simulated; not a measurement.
{"formula": "Cr(PO4)F", "space_group": "C2/c", "property": "lattice thermal conductivity", "of": {"temperature_K": 300}, "method": {"name": "the phonons' Boltzmann equation with three-phonon, four-phonon and isotope scattering but none by electrons or spins, and wave-like tunnelling between branches, on forces from r²SCAN+U", "program": "The DFT code, phono3py 4.13 and FourPhonon 1.3, with our own scripts for the force constants", "known_error": "In our test of r²SCAN near 300 K on 44 crystals that are bonded in three dimensions, it lay typically 13% above single crystals' measured values and 50% above polycrystals', and one in ten was off by a factor of 2. None of those was a metal or a magnet, or held hydrogen."}, "notes": ["The crystal is taken as perfectly ordered, and any mixing of its elements on one kind of site, as in a solid solution, would usually lower the conductivity, and greatly if their masses differ widely.", "The conductivity is a mean over directions, for the perfect lattice as it is at 0 K, whether or not that survives to this temperature.", "The force constants were fitted to the forces in 100 randomly displaced supercells, without the long-range forces of Born charges, for which the crystal's gap in r²SCAN+U is too narrow.", "The forces are those of the ferromagnetic state that was calculated, at 0 K. Heat that the spins carry is left out, and so is their scattering of phonons. That scattering would lower the lattice's part, above all where the spins are disordered. In our test at 300 K, MnF₂, MnO and MnTe, and NiO and Fe₂O₃ with a U, came out at 0.7 to 1.4 times their measured conductivities, but Cr₂O₃ at 3.4 times.", "The strongest bonds set the cubic forces' share, which says little of a loosely held atom.", "The carriers' medians are weighted by the heat that each mode carries, and that of the free path needn't be the product of the other two. These medians follow whichever modes still carry the heat, so more scattering can raise them.", "Branches are counted from the lowest at each wavevector.", "The phonons' mesh has 490 wavevectors, and a listed mode's share of the heat is that of all its equivalent wavevectors together. The modes nearest Γ also stand for the longer waves that the mesh misses, so their shares, and those of the lowest frequencies, depend on the mesh. The four-phonon rates are sampled at random, so the lifetime and share of a mode that is scattered mostly that way can be far off.", "Tunnelling between branches is in the conductivity, and is left out of the shares of the heat and of the medians.", "As calculated, the crystal has no gap, or one of under 0.1 eV. Heat that electrons carry, which is most of a good metal's, is left out, and so is their scattering of phonons.", "An element's sites are numbered in the order in which the structure lists them.", "The heat capacity and the diffusivity too are the vibrations' alone.", "Wavevectors q are in the reciprocal axes of the conventional cell.", "The remaining notes are on the crystal's structure and ground state.", "r²SCAN+U can choose the wrong magnetic order, or give one to a crystal that really has none."], "structure": {"cell": {"a": 6.629, "b": 7.761, "c": 7.128, "beta": 117.02}, "sites": [["Cr", "4a", 0, 0, 0], ["P", "4e", 0, 0.3295, 0.25], ["O", "8f", 0.083, 0.2177, 0.1201], ["O", "8f", 0.1928, 0.4434, 0.4022], ["F", "4e", 0, 0.9121, 0.25]], "relaxed_in": "r²SCAN+U (U = 1 eV on Cr)", "starting_structure": "a calculated one from the Alexandria database"}, "values": {"conductivity_W_per_m_K": 7.1, "conductivity_by_axis_W_per_m_K": {"a": 6.7, "b": 6.4, "c": 7.9}, "principal_conductivities_W_per_m_K": [6.4, 6.7, 8.2], "isotopically_pure_conductivity_W_per_m_K": 7.1, "conductivity_in_100_nm_grains_W_per_m_K": 5.6, "conductivity_by_axis_within_one_100_nm_grain_W_per_m_K": {"a": 5.4, "b": 5.1, "c": 6.1}, "frequency_below_which_heat_is_carried_in_100_nm_grains_cm-1": {"50%": 110, "90%": 333}, "percent_of_heat_by_the_lowest_three_branches_in_100_nm_grains": 54, "lattice_thermal_diffusivity_mm2_per_s": 3.0, "isochoric_heat_capacity_MJ_per_m3_K": 2.38, "heat_carriers": {"median_free_path_nm": 15, "median_speed_km_per_s": 3.3, "median_lifetime_ps": 4.7, "percent_of_heat_capacity_that_carries_half_the_heat": 2.5}, "frequency_below_which_heat_is_carried_cm-1": {"50%": 99, "90%": 301}, "percent_of_heat_by_frequency_cm-1": {"0 to 50": 16, "50 to 100": 36, "100 to 150": 22, "150 to 200": 9, "200 to 250": 4, "250 to 300": 4, "300 to 350": 3, "350 to 400": 2, "over 400": 5}, "percent_of_heat_by_branch": {"1": 23, "2": 25, "3": 13, "4": 10, "5": 4, "6": 3, "7 to 42": 21}, "modes_that_carry_the_most_heat": [{"branch": 1, "at": "q = (1/7, 1/5, −1/7)", "equivalent_wavevectors": 4, "frequency_cm-1": 37, "speed_km_per_s": 4.0, "lifetime_ps": 28, "percent_of_heat": 2.3}, {"branch": 3, "at": "q = (0, 0, 1/7)", "equivalent_wavevectors": 2, "frequency_cm-1": 52, "speed_km_per_s": 6.7, "lifetime_ps": 18, "percent_of_heat": 2.1}, {"branch": 2, "at": "q = (0, 0, 1/7)", "equivalent_wavevectors": 2, "frequency_cm-1": 35, "speed_km_per_s": 4.9, "lifetime_ps": 29, "percent_of_heat": 1.8}, {"branch": 1, "at": "q = (1/7, 0, 0)", "equivalent_wavevectors": 2, "frequency_cm-1": 26, "speed_km_per_s": 3.3, "lifetime_ps": 51, "percent_of_heat": 1.5}, {"branch": 1, "at": "q = (1/7, 1/5, 0)", "equivalent_wavevectors": 4, "frequency_cm-1": 34, "speed_km_per_s": 3.8, "lifetime_ps": 19, "percent_of_heat": 1.4}, {"branch": 3, "at": "q = (1/7, 0, −1/7)", "equivalent_wavevectors": 2, "frequency_cm-1": 52, "speed_km_per_s": 6.8, "lifetime_ps": 10, "percent_of_heat": 1.3}, {"branch": 1, "at": "q = (0, 1/5, 1/7)", "equivalent_wavevectors": 4, "frequency_cm-1": 44, "speed_km_per_s": 3.6, "lifetime_ps": 18, "percent_of_heat": 1.2}, {"branch": 2, "at": "q = (2/7, 0, −1/7)", "equivalent_wavevectors": 2, "frequency_cm-1": 67, "speed_km_per_s": 6.1, "lifetime_ps": 16, "percent_of_heat": 1.2}], "heat_capacity_weighted_anharmonic_linewidth_percent_of_frequency": 1.6, "cubic_forces_at_classical_thermal_displacements_percent_of_harmonic": 16, "four_phonon_percent_of_heat_carrying_phonons_scattering": 18, "tunnelling_percent_of_conductivity": 5}, "ground_state": {"method": "r²SCAN+U", "program": "dft", "energy_above_hull_meV_per_atom": 45, "magnetic_order": "ferromagnetic"}, "notes_on_the_results": {"notes": ["The direction of the lowest principal value lies along b.", "The conductivity would be 31% higher without four-phonon scattering, and 3% lower in the relaxation-time approximation.", "Our own correction for the longest sound waves, which phono3py's mesh samples poorly, gives 9% of the conductivity.", "The grains' walls are taken to scatter every phonon. The conductivity in grains includes 0.38 W/(m K) of tunnelling, which was calculated again with the walls' scattering added to the modes' widths. The values by axis within one grain include tunnelling.", "Tunnelling isn't calculated again for the mean values without four-phonon scattering and with one isotope of each element, but is held at 0.37 W/(m K).", "By the fitted force constants, the lowest optical mode at Γ is 53 cm⁻¹, with 82% of its kinetic energy on O (54% on O2 and 28% on O1) and 11% on P; and the lowest mode of the waves that double the cell, at q = (1/2, 1/2, 1/2), is 63 cm⁻¹, with 82% of its kinetic energy on O (48% on O2 and 34% on O1). A mode can be low because its atoms are heavy, so these shares needn't show which atom is held most loosely.", "A separate calculation of its harmonic spectrum, by frozen waves, found no imaginary mode at its own wavevectors.", "The remaining notes are on the crystal's structure and ground state.", "In our tests on oxides of tetravalent or pentavalent Cr, so narrow a gap in r²SCAN with a U was typically a quarter of HSE06's. So it may be several times too narrow, though the only one that we could set against measurement was too wide."]}, "run_times": {"this_property": ["Drawing of randomly displaced supercells: 2 s on 4 vCPUs (AMD EPYC).", "r²SCAN+U single point, 104 runs (spin-polarised): from 42 s (42 atoms, 32 k-points) to 4.5 min (70 atoms, 80 k-points) on 16 vCPUs (AMD EPYC), summing to 2.4 h.", "phono3py and FourPhonon, phonon Boltzmann transport with three-phonon scattering and randomly sampled four-phonon processes, after a fit of force constants to given forces (14 atoms, 490 three-phonon q-points): 4.8 min on 16 vCPUs (AMD EPYC).", "Together these used 39 vCPU-hours."]}}